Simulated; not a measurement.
{"material": "amorphous SiO₂/largely crystalline HfO₂ with an oxide layer of 75% Ho and 25% Ce", "family": "dipole layers between amorphous silica and largely crystalline hafnia", "design": {"dopant": "Ho", "codopant": "Ce", "share": 25}, "added_cations_1e14_per_cm2": {"Ce": 1.81, "Ho": 5.44}, "method": "Learned potentials made this structure. NEP89 quenched the two films, and PET-MAD relaxed them, and then, with every mass set to 25 u, melted the middle of the stack at 5000 K, held it at 3200 K for 4.5 ps, cooled it to 1400 K in 9 ps and then to 100 K, and relaxed it. r²SCAN in our DFT code at 500 eV (PAW, Γ point, dipole correction) then relaxed it for up to 12 steps, towards 0.12 eV/Å. Atoms tagged 0 stayed where the potentials put them, and those tagged 2 moved as one body. The undoped stacks' and crystalline oxides' values were calculated beforehand in our DFT code, with the same PAW files. A threshold shift is the vacuum step of a blank, which is the same stack with a layer of HfO₂, less this stack's. The learned potential is poor for open 4f shells, so it melted Y in place of Ho, and only the DFT relaxation tells the two apart. There Ho is trivalent, with its 4f electrons held in the core, so their levels are left out of the gap.", "check_against_measurements": "This method missed its check: for six elements, differences between mean shifts were 0.32 V off, where 0.25 was allowed and predicting no change gives 0.44. That supports a large change's direction, and not its size. The other quantities are unchecked. No measured shift was compared for Ce. No measured shift was compared for Ho.", "limits": "There is no silicon channel, gate metal or fixed charge, and the layer was put at the interface by hand. The potentials have no explicit long-range electrostatics. PET-MAD's energies favour large dipoles more than r²SCAN's do, so it probably exaggerates differences between layers. The slab's free faces can set its gap. The melt's height is fixed by an assumed volume for each oxide, which the added thickness mostly repeats.", "note": "This is one small glass. Its step scatters from glass to glass by 0.6 to 1.2 V, depending on the layer, so only the mean of many is a prediction. A state's shares are as our DFT code divides it among the atoms, and another division would give other shares.", "caution": "Some of these results are doubtful; see the notes after them.", "zero_of_the_shifts": "The blank only adds HfO₂ to HfO₂, which should shift nothing, yet its vacuum step lies 0.26 ± 0.05 V from that of the stack with no layer, for an unknown cause. So the zero of these shifts is unsure by about that much, and those from the blank were mostly more negative than the measured ones.", "threshold_shift_of_all_cells_V": {"mean": -0.411, "standard_error": 0.067, "cells": 126, "mean_from_the_stack_with_no_layer": -0.133}, "r2SCAN": {"vacuum_step_hafnia_less_silica_eV": -1.266, "slab_gap_eV": 1.603, "highest_filled_state_shares": {"Si": 0.02, "O": 0.95, "Hf": 0.0, "Ce": 0.01, "Ho": 0.02}, "lowest_empty_state_shares": {"Si": 0.0, "O": 0.04, "Hf": 0.0, "Ce": 0.96, "Ho": 0.0}, "threshold_shift_V": -0.709, "largest_force_left_eV_per_angstrom": 0.089, "dopants": {"Ce": {"effective_coordination_number": 4.5, "oxygen_bond_angstrom": 2.225, "share_of_its_oxygens_on_Si": 0.6, "share_of_its_oxygens_on_Hf": 0.2}, "Ho": {"effective_coordination_number": 5.32, "oxygen_bond_angstrom": 2.234, "share_of_its_oxygens_on_Si": 0.33, "share_of_its_oxygens_on_Hf": 0.54}}, "Si_O_Si_bridges": 44, "oxygens_on_one_Si": 9, "O_O_bonds": 0}, "structure_from_the_learned_potentials": {"cell_angstrom": [10.5, 10.5, 29.0], "elements": "Si Si O O O Si O Si Si O O Si O O Si O O O O O O Si O O Si Si Si Si O O O Si O O O O Si O Si O O O O O Si O O O Si O O Si O Si O O Si O O O Si O Si O O O O O Si O Si O O O O Hf O Hf O Hf O O Hf O Hf Hf O O Hf O O O Hf O Hf O Hf O O O Hf O Hf O Hf Hf O Hf O O O O O O O O O O O O Hf O O O O Hf Hf O O Hf O O O Hf Hf Hf O Hf O O Hf O O O O O Ce O Ho O Ho Ce O Ho O O O O Ho O Ho O O Ho O", "tags": "011011000100011110110110101111011001110111111100100100111010000011000100212111112222122221121212211111221112212111212121221212121222212221112211111111111111111111111", "positions_angstrom": [[5.265, 9.789, 6.101], [7.555, 5.756, 9.201], [1.337, 6.074, 13.359], [4.364, 3.748, 6.506], [8.674, 5.248, 10.238], [1.976, 5.666, 11.894], [2.082, 4.79, 7.157], [4.171, 7.804, 8.115], [0.012, 1.104, 6.828], [3.47, 9.634, 11.82], [4.382, 6.175, 7.834], [0.307, 8.926, 5.837], [2.952, 1.602, 7.311], [8.431, 1.049, 12.121], [9.65, 8.166, 11.35], [1.937, 2.737, 16.365], [5.348, 5.08, 12.317], [5.263, 8.869, 7.479], [9.664, 3.097, 11.031], [8.517, 9.013, 12.165], [6.665, 4.502, 8.627], [3.88, 8.153, 11.221], [1.783, 2.928, 9.054], [0.81, 10.486, 5.94], [8.597, 10.315, 13.154], [8.231, 9.89, 6.074], [10.173, 6.134, 13.558], [6.181, 6.46, 11.924], [2.831, 4.298, 12.149], [1.93, 1.034, 12.424], [0.596, 0.721, 8.326], [8.736, 3.634, 14.537], [4.546, 3.107, 13.531], [3.448, 6.298, 5.466], [4.139, 8.991, 5.175], [7.128, 6.515, 13.23], [3.118, 0.749, 11.37], [7.889, 3.331, 13.116], [2.056, 1.378, 8.644], [2.786, 6.977, 11.454], [9.355, 8.13, 9.727], [9.651, 7.115, 14.701], [6.63, 6.55, 10.329], [7.769, 4.531, 15.424], [10.062, 4.46, 10.221], [4.199, 1.913, 11.461], [1.498, 8.148, 5.046], [10.365, 4.466, 8.633], [8.246, 2.581, 11.691], [6.758, 9.815, 5.415], [2.825, 8.132, 7.256], [5.945, 3.368, 9.543], [8.307, 6.558, 7.926], [2.994, 7.885, 5.649], [4.09, 8.206, 9.645], [2.74, 0.527, 9.806], [4.365, 3.583, 11.922], [8.932, 0.849, 6.465], [9.667, 6.704, 12.11], [9.318, 9.075, 5.148], [3.603, 5.219, 6.726], [0.397, 2.699, 6.718], [4.455, 2.186, 7.113], [5.073, 0.924, 6.276], [4.709, 3.988, 10.346], [0.849, 5.2, 10.855], [5.297, 2.321, 8.512], [10.45, 8.149, 7.255], [1.056, 3.74, 7.826], [5.184, 7.75, 12.053], [9.045, 8.014, 8.085], [8.076, 9.159, 7.507], [2.082, 5.716, 23.894], [3.698, 10.045, 18.338], [9.078, 5.716, 23.891], [9.058, 8.648, 18.482], [5.62, 7.18, 20.042], [3.879, 5.969, 19.793], [5.581, 9.686, 16.56], [7.384, 0.874, 19.904], [9.071, 2.907, 23.95], [2.077, 0.466, 23.9], [0.329, 1.758, 23.528], [0.333, 0.504, 21.945], [9.077, 3.447, 18.713], [9.084, 9.595, 22.431], [9.083, 0.467, 23.902], [0.328, 3.23, 22.142], [3.83, 7.006, 23.527], [7.571, 2.109, 18.157], [5.594, 2.228, 16.464], [5.579, 8.156, 23.954], [7.272, 6.045, 19.785], [5.575, 0.466, 23.887], [2.016, 8.611, 18.397], [7.338, 0.499, 21.944], [2.081, 4.344, 22.423], [9.074, 4.638, 20.315], [3.828, 4.737, 18.099], [2.023, 9.906, 20.268], [5.63, 3.256, 18.317], [5.525, 9.908, 20.274], [9.075, 4.341, 22.425], [7.316, 5.752, 21.945], [0.332, 6.085, 19.787], [3.751, 0.824, 19.885], [2.108, 7.129, 19.893], [5.573, 4.346, 22.427], [2.082, 2.908, 23.951], [2.137, 4.614, 20.205], [2.08, 8.158, 23.953], [0.149, 2.147, 18.181], [7.451, 10.135, 14.281], [5.624, 1.926, 19.867], [7.334, 8.476, 22.142], [9.11, 1.975, 20.177], [5.575, 5.714, 23.905], [9.012, 7.124, 19.978], [3.818, 0.497, 21.939], [0.292, 4.668, 18.312], [5.581, 9.587, 22.424], [5.572, 2.906, 23.951], [3.968, 7.485, 18.276], [3.831, 8.472, 22.134], [9.166, 9.877, 20.214], [3.825, 1.757, 23.521], [2.032, 3.384, 18.422], [3.827, 3.22, 22.126], [5.514, 4.603, 20.218], [7.329, 7.005, 23.529], [0.333, 8.476, 22.132], [0.334, 5.753, 21.94], [7.322, 3.226, 22.132], [0.328, 0.761, 19.824], [0.333, 7.01, 23.523], [2.082, 9.594, 22.425], [3.834, 5.749, 21.943], [5.63, 8.752, 18.568], [7.334, 10.061, 18.44], [7.312, 4.6, 18.342], [7.325, 1.76, 23.523], [9.085, 8.156, 23.954], [1.993, 1.962, 19.958], [5.783, 6.786, 15.59], [2.168, 0.404, 15.111], [3.643, 5.015, 15.104], [7.6, 7.802, 15.22], [0.572, 8.859, 11.731], [7.28, 0.618, 16.362], [2.301, 8.374, 16.412], [2.525, 3.482, 14.361], [1.502, 9.648, 13.489], [7.033, 2.752, 10.612], [5.83, 4.754, 14.47], [3.754, 2.152, 18.264], [0.438, 10.098, 18.113], [10.013, 4.526, 13.956], [8.752, 9.251, 16.496], [3.722, 6.77, 16.262], [9.192, 2.284, 15.344], [3.943, 0.72, 16.488], [7.296, 7.52, 18.12], [0.253, 7.522, 18.258], [0.343, 1.049, 16.229], [10.046, 10.413, 13.971]]}, "structure_after_r2SCAN": {"cell_angstrom": [10.5, 10.5, 29.0], "elements": "Si Si O O O Si O Si Si O O Si O O Si O O O O O O Si O O Si Si Si Si O O O Si O O O O Si O Si O O O O O Si O O O Si O O Si O Si O O Si O O O Si O Si O O O O O Si O Si O O O O Hf O Hf O Hf O O Hf O Hf Hf O O Hf O O O Hf O Hf O Hf O O O Hf O Hf O Hf Hf O Hf O O O O O O O O O O O O Hf O O O O Hf Hf O O Hf O O O Hf Hf Hf O Hf O O Hf O O O O O Ce O Ho O Ho Ce O Ho O O O O Ho O Ho O O Ho O", "tags": "011011000100011110110110101111011001110111111100100100111010000011000100212111112222122221121212211111221112212111212121221212121222212221112211111111111111111111111", "positions_angstrom": [[5.265, 9.789, 6.101], [7.512, 5.777, 9.174], [1.265, 6.081, 13.237], [4.364, 3.748, 6.506], [8.628, 5.307, 10.224], [1.927, 5.847, 11.731], [2.082, 4.79, 7.157], [4.171, 7.804, 8.115], [0.012, 1.104, 6.828], [3.545, 9.744, 11.841], [4.382, 6.175, 7.834], [0.307, 8.926, 5.837], [2.952, 1.602, 7.311], [8.554, 1.155, 11.936], [9.651, 8.286, 11.328], [1.749, 3.201, 16.073], [5.342, 5.077, 12.36], [5.263, 8.869, 7.479], [9.74, 3.252, 11.053], [8.503, 9.106, 12.163], [6.665, 4.502, 8.627], [3.874, 8.276, 11.205], [1.785, 2.93, 9.052], [0.81, 10.486, 5.94], [8.558, 10.488, 13.036], [8.231, 9.89, 6.074], [10.109, 6.259, 13.468], [6.126, 6.461, 11.86], [2.774, 4.477, 11.912], [1.837, 1.058, 12.302], [0.596, 0.721, 8.326], [8.533, 3.887, 14.349], [4.163, 3.263, 13.562], [3.448, 6.298, 5.466], [4.139, 8.991, 5.175], [7.174, 6.668, 13.06], [3.103, 0.804, 11.36], [7.803, 3.456, 12.934], [2.056, 1.378, 8.644], [2.694, 7.199, 11.44], [9.345, 8.203, 9.714], [9.624, 7.245, 14.614], [6.542, 6.557, 10.266], [7.633, 4.891, 15.177], [10.047, 4.59, 10.187], [4.176, 1.984, 11.502], [1.498, 8.148, 5.046], [10.365, 4.466, 8.633], [8.288, 2.682, 11.574], [6.758, 9.815, 5.415], [2.825, 8.132, 7.256], [5.945, 3.373, 9.527], [8.307, 6.558, 7.926], [2.994, 7.885, 5.649], [4.094, 8.263, 9.63], [2.79, 0.55, 9.786], [4.272, 3.66, 11.909], [8.932, 0.849, 6.465], [9.625, 6.801, 12.028], [9.318, 9.075, 5.148], [3.603, 5.219, 6.726], [0.397, 2.699, 6.718], [4.455, 2.186, 7.113], [5.073, 0.924, 6.276], [4.74, 4.02, 10.348], [0.808, 5.466, 10.675], [5.297, 2.321, 8.512], [10.45, 8.149, 7.255], [1.056, 3.74, 7.826], [5.125, 7.74, 12.036], [9.045, 8.014, 8.085], [8.076, 9.159, 7.507], [1.782, 6.345, 23.467], [3.146, 10.866, 17.784], [8.777, 6.345, 23.464], [8.801, 9.205, 18.118], [5.311, 7.789, 19.634], [3.556, 6.681, 19.391], [5.243, 10.478, 16.273], [7.167, 1.46, 19.493], [8.77, 3.536, 23.523], [1.776, 1.095, 23.473], [0.028, 2.387, 23.101], [0.032, 1.133, 21.518], [8.823, 4.041, 18.296], [8.784, 10.224, 22.004], [8.782, 1.096, 23.475], [0.028, 3.86, 21.715], [3.529, 7.635, 23.1], [7.274, 2.701, 17.795], [5.376, 3.156, 16.079], [5.279, 8.785, 23.527], [6.982, 6.667, 19.379], [5.275, 1.095, 23.46], [1.742, 9.225, 17.912], [7.037, 1.128, 21.517], [1.78, 4.973, 21.996], [8.807, 5.252, 19.886], [3.278, 5.595, 17.658], [1.721, 10.515, 19.839], [5.5, 3.842, 18.064], [5.175, 10.498, 19.778], [8.775, 4.97, 21.998], [7.015, 6.381, 21.518], [0.059, 6.684, 19.37], [3.464, 1.458, 19.444], [1.817, 7.803, 19.464], [5.272, 4.975, 22.0], [1.782, 3.537, 23.524], [1.808, 5.267, 19.824], [1.779, 8.787, 23.526], [-0.108, 2.743, 17.796], [7.261, 10.42, 13.987], [5.404, 2.49, 19.563], [7.034, 9.106, 21.715], [8.851, 2.593, 19.779], [5.274, 6.343, 23.478], [8.738, 7.736, 19.591], [3.517, 1.126, 21.512], [0.011, 5.273, 17.888], [5.28, 10.216, 21.996], [5.272, 3.535, 23.524], [3.673, 8.253, 17.852], [3.53, 9.102, 21.707], [8.893, 10.495, 19.823], [3.524, 2.386, 23.094], [1.758, 4.039, 18.063], [3.526, 3.849, 21.699], [5.189, 5.219, 19.739], [7.028, 7.634, 23.102], [0.032, 9.106, 21.705], [0.034, 6.382, 21.513], [7.022, 3.855, 21.705], [0.067, 1.368, 19.421], [0.032, 7.639, 23.096], [1.781, 10.223, 21.998], [3.534, 6.378, 21.516], [5.392, 9.37, 18.11], [7.147, 10.631, 18.02], [7.082, 5.234, 17.94], [7.025, 2.389, 23.096], [8.784, 8.785, 23.527], [1.722, 2.592, 19.559], [5.579, 7.078, 15.38], [1.991, 0.884, 14.937], [3.381, 5.418, 14.849], [7.489, 7.921, 14.885], [0.549, 8.958, 11.779], [7.129, 0.963, 15.939], [1.966, 8.755, 15.839], [2.135, 4.006, 14.108], [1.431, 9.816, 13.598], [7.095, 2.744, 10.49], [5.499, 4.837, 14.588], [3.588, 2.949, 17.964], [0.09, 10.659, 17.693], [9.93, 4.647, 13.866], [8.422, 9.564, 16.121], [3.473, 7.171, 15.957], [8.858, 2.53, 15.191], [3.722, 1.64, 16.074], [6.993, 8.088, 17.769], [-0.014, 8.099, 17.838], [0.17, 1.535, 15.938], [9.93, 10.636, 13.959]]}, "notes_on_the_results": {"known_limit": "Where our DFT code holds a lanthanide's 4f shell in the core, it uses pslibrary's PAW files with an added f projector. That projector was set by agreement with VASP, so a repeat in VASP isn't wholly independent. "}, "run_times": ["melt and quench of 2 cells with the learned potential PET-MAD, 64 runs (165 atoms): 2,097 to 5,542 s each on 4 vCPUs (AMD EPYC, Intel Xeon).", "r²SCAN relaxation in our DFT code, 128 runs (165 atoms): 341 to 6,477 s each on 16 vCPUs (AMD EPYC, Intel Xeon).", "HSE06 single point in our DFT code, 4 runs (165 atoms): 601 to 777 s each on 16 vCPUs (AMD EPYC)."]}